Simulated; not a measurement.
{"formula": "SrCu2Ga", "space_group": "R-3m", "property": "Bader charges", "method": {"name": "r²SCAN, with Bader's analysis of the density", "program": "our DFT code", "known_error": "In our tests on over 100 crystals, our DFT code's and VASP's mean charges of an element differed by 0.01 e in the median, and by about 0.3 e at most, in perchlorates, where our DFT code's match a calculation with all the electrons."}, "notes": ["A Bader charge is not an oxidation state: in a salt it's usually smaller, and in an alloy it also counts how the atoms share the space.", "Our own script averages the atoms' charges, and gives any maximum of the density on a bond between two like atoms of a non-metal or metalloid to those atoms.", "Electrons between the atoms, as in an electride, count as an atom's unless the density has a maximum there."], "structure": {"cell": {"a": 4.239, "c": 15.982}, "sites": [["Sr", "3a", 0, 0, 0], ["Cu", "6c", 0, 0, 0.1882], ["Ga", "3b", 0, 0, 0.5]], "relaxed_in": "r²SCAN", "starting_structure": "a measured one from the Crystallography Open Database"}, "values": {"mean_charges_e": {"Sr": 1.35, "Cu": -0.51, "Ga": -0.33}, "mean_basin_volumes_Å3": {"Sr": 21.5, "Cu": 19.4, "Ga": 22.6}}, "ground_state": {"method": "r²SCAN", "program": "our DFT code", "energy_above_hull_meV_per_atom": 0, "magnetic_order": "none"}, "run_times": {"this_property": ["Our DFT code, r²SCAN single point with Bader charges (4 atoms, 2,560 k-points): 12 s on 4 vCPUs (AMD EPYC)."]}}